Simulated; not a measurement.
{"material": "amorphous SiO₂/largely crystalline HfO₂ with an oxide layer of Ge, at 10.9×10¹⁴ cations/cm²", "family": "thinner and thicker dipole layers between amorphous silica and largely crystalline hafnia", "design": {"dopant": "Ge", "codopant": null, "share": 50, "cations": 12}, "added_cations_1e14_per_cm2": {"Ge": 10.88}, "method": "Learned potentials made this structure. NEP89 quenched the two films, and PET-MAD relaxed them, and then, with every mass set to 25 u, melted the middle of the stack at 5000 K, held it at 3200 K for 4.5 ps, cooled it to 1400 K in 9 ps and then to 100 K, and relaxed it. r²SCAN at 500 eV (PAW, Γ point, dipole correction) then relaxed it for up to 12 steps, towards 0.12 eV/Å. Atoms tagged 0 stayed where the potentials put them, and those tagged 2 moved as one body. The undoped stacks' and crystalline oxides' values were calculated beforehand in the DFT code, with the same PAW files. A threshold shift is the vacuum step of a blank, which is the same stack with a layer of HfO₂, less this stack's. The blank's layer has as many cations as this one. What HSE06 adds to the blank is taken from a blank with eight. No cell was tested for whether bonds still join the silica to the hafnia.", "check_against_measurements": "At this dose the method failed its check. With La, Al and Y, mean shifts from the blank were 0.37 V off, where predicting no shift gives 0.29, though the three came out in the measured order. From the stack with no layer, which wasn't the check's zero, they were 0.20 V off. The measured values were interpolated or scaled from other doses, and the other elements and quantities are unchecked at this one. No measured shift was compared for Ge.", "limits": "There is no silicon channel, gate metal or fixed charge, and the layer was put at the interface by hand. The potentials have no explicit long-range electrostatics. PET-MAD's energies favour large dipoles more than r²SCAN's do, so it probably exaggerates differences between layers. The slab's free faces can set its gap. The melt's height is fixed by an assumed volume for each oxide, which the added thickness mostly repeats.", "note": "This is one small glass. Its step scatters from glass to glass by 0.6 to 1.2 V, depending on the layer, so only the mean of many is a prediction. A state's shares are as the DFT code divides it among the atoms, and another division would give other shares.", "zero_of_the_shifts": "The blank only adds HfO₂ to HfO₂, which should shift nothing, yet its vacuum step lies 0.41 ± 0.05 V from that of the stack with no layer, for an unknown cause. So the zero of these shifts is unsure by about that much, and those from the blank were mostly more negative than the measured ones. This layer's mean shift is negative from the blank and positive from the stack with no layer, so the calculation doesn't show which way it moves a threshold.", "threshold_shift_of_all_cells_V": {"mean": -0.323, "standard_error": 0.074, "cells": 127, "mean_from_the_stack_with_no_layer": 0.088}, "r2SCAN": {"vacuum_step_hafnia_less_silica_eV": -0.085, "slab_gap_eV": 3.775, "highest_filled_state_shares": {"Si": 0.0, "O": 0.95, "Hf": 0.05, "Ge": 0.0}, "lowest_empty_state_shares": {"Si": 0.01, "O": 0.55, "Hf": 0.22, "Ge": 0.22}, "threshold_shift_V": -0.655, "largest_force_left_eV_per_angstrom": 0.079, "dopants": {"Ge": {"effective_coordination_number": 4.37, "oxygen_bond_angstrom": 1.789, "share_of_its_oxygens_on_Si": 0.21, "share_of_its_oxygens_on_Hf": 0.67}}, "Si_O_Si_bridges": 42, "oxygens_on_one_Si": 12, "O_O_bonds": 0}, "structure_from_the_learned_potentials": {"cell_angstrom": [10.5, 10.5, 31.0], "elements": "Si O O Si Si Si Si O O Si Si O Si O O O O O O Si O O Si O O O O Si O Si O Si O O O O O O Si O O O Si O Si O Si Si O Si O Si Si O O Si O O O O O O O Si O Si O O O O O O O O O O Hf O O O O O O Hf Hf O Hf Hf Hf Hf O Hf O O Hf Hf Hf O O O O O O Hf Hf O O O O O O O Hf O O Hf O O O O O Hf O Hf O O O O O O O Hf O Hf O Hf Hf O O O Hf O Hf Hf Ge O O Ge O O Ge O O O Ge O O Ge O O O O Ge O Ge Ge O Ge O O O Ge Ge O O O Ge O O O", "tags": "111001111100101010001101100110101000101010111000011100101001101101110101111211211211111112111211211121221121112122111221211122121221121121112211111111111111111111111111111111111111", "positions_angstrom": [[10.025, 10.483, 13.663], [4.2, 4.209, 10.711], [3.264, 0.35, 12.018], [3.596, 3.694, 6.45], [5.059, 10.08, 8.27], [8.858, 4.347, 11.553], [4.722, 8.04, 12.304], [0.11, 10.328, 12.167], [8.42, 10.211, 13.593], [1.849, 7.204, 11.546], [6.963, 6.134, 8.038], [6.933, 4.547, 8.328], [0.439, 9.764, 10.683], [4.485, 0.013, 5.06], [6.124, 4.304, 12.582], [4.47, 0.942, 7.574], [2.331, 1.755, 14.17], [0.477, 1.61, 7.717], [4.698, 9.013, 7.122], [1.615, 8.083, 6.909], [6.799, 2.414, 14.792], [10.251, 5.842, 9.159], [4.222, 6.594, 6.403], [10.448, 4.309, 11.233], [8.08, 3.382, 10.546], [10.227, 4.294, 7.06], [6.672, 10.283, 8.437], [3.229, 0.416, 10.411], [2.63, 4.263, 17.329], [5.058, 1.201, 6.057], [10.217, 1.534, 14.101], [3.952, 9.093, 5.659], [9.898, 10.271, 9.533], [4.401, 7.62, 5.122], [2.312, 8.982, 5.7], [0.42, 6.954, 6.837], [3.314, 7.957, 11.501], [8.428, 6.353, 7.335], [4.284, 3.142, 9.471], [5.656, 6.439, 7.146], [0.719, 8.176, 10.89], [4.059, 3.789, 7.998], [3.617, 1.206, 13.329], [4.37, 2.515, 12.797], [7.204, 3.221, 9.217], [4.502, 2.638, 5.606], [7.608, 0.792, 7.538], [0.862, 3.185, 7.534], [8.03, 2.126, 8.409], [7.212, 6.994, 10.972], [2.565, 10.332, 16.429], [0.801, 4.921, 9.988], [9.959, 5.845, 7.576], [2.048, 3.235, 6.434], [7.984, 8.322, 11.528], [10.395, 0.1, 7.971], [6.925, 7.032, 9.384], [1.39, 3.783, 8.961], [3.802, 5.15, 5.802], [4.343, 9.95, 9.705], [1.78, 10.39, 10.048], [8.996, 0.065, 7.109], [5.742, 6.908, 11.705], [4.566, 4.024, 12.279], [0.916, 9.347, 7.71], [0.945, 2.392, 14.68], [5.786, 2.555, 9.573], [6.873, 8.046, 14.34], [6.688, 1.162, 6.222], [1.936, 5.884, 10.595], [2.917, 7.122, 7.318], [8.206, 5.8, 11.354], [6.233, 6.08, 23.059], [3.834, 2.183, 21.917], [9.107, 7.672, 22.141], [6.775, 0.315, 25.94], [5.71, 4.065, 19.663], [0.953, 2.147, 16.357], [8.705, 6.092, 24.3], [9.223, 10.435, 21.034], [4.218, 2.692, 19.155], [9.969, 4.051, 23.559], [8.72, 3.839, 13.09], [3.06, 6.131, 17.537], [2.727, 8.368, 20.899], [2.06, 6.25, 19.42], [0.45, 5.851, 14.611], [8.099, 1.642, 20.353], [0.216, 2.423, 22.55], [5.302, 5.892, 24.81], [8.902, 3.23, 17.002], [5.657, 2.253, 22.987], [6.674, 8.018, 21.689], [3.615, 9.483, 24.768], [6.779, 1.825, 16.685], [10.356, 5.976, 23.012], [7.641, 7.67, 23.594], [3.458, 10.027, 21.862], [7.051, 5.142, 15.075], [4.464, 5.63, 15.794], [6.687, 4.893, 25.784], [6.97, 8.554, 18.958], [0.407, 7.592, 24.064], [5.535, 9.934, 24.75], [3.436, 0.971, 20.277], [6.207, 3.692, 17.373], [7.449, 2.758, 23.85], [6.719, 5.889, 20.352], [1.96, 1.481, 18.928], [6.318, 2.493, 21.029], [2.027, 2.555, 23.685], [10.164, 5.878, 20.954], [2.779, 0.626, 23.512], [6.1, 7.962, 24.92], [4.35, 8.303, 17.404], [8.173, 7.346, 20.306], [8.655, 0.844, 16.36], [6.42, 0.347, 23.132], [4.661, 4.178, 23.786], [9.269, 2.784, 21.36], [3.548, 6.623, 25.312], [3.025, 4.111, 22.674], [0.218, 4.093, 18.808], [0.466, 10.441, 19.838], [8.583, 9.349, 24.211], [9.927, 0.883, 23.655], [6.489, 10.073, 16.524], [8.939, 2.479, 25.889], [1.523, 3.858, 21.25], [1.875, 5.718, 23.277], [4.495, 1.369, 24.336], [8.154, 9.731, 17.647], [0.015, 10.347, 17.565], [8.217, 1.007, 24.77], [1.307, 0.963, 21.447], [10.2, 9.428, 22.912], [8.341, 4.134, 24.985], [4.877, 10.38, 19.383], [7.338, 0.938, 18.56], [7.781, 3.64, 19.402], [2.498, 7.75, 24.068], [1.493, 9.682, 23.816], [4.525, 10.013, 16.074], [2.995, 2.36, 17.528], [7.176, 3.824, 13.893], [9.498, 8.449, 18.956], [9.17, 6.579, 14.197], [7.298, 9.048, 12.964], [0.821, 3.948, 14.391], [1.477, 6.769, 13.067], [1.057, 9.518, 16.39], [8.892, 8.178, 16.41], [5.654, 9.386, 12.36], [4.518, 7.603, 20.071], [3.574, 6.227, 14.365], [0.824, 8.713, 21.294], [4.673, 1.44, 16.724], [9.038, 4.324, 18.402], [2.256, 6.472, 15.507], [1.124, 7.965, 17.248], [10.331, 5.828, 16.553], [3.764, 7.39, 22.476], [9.934, 1.713, 17.256], [6.934, 6.74, 16.815], [5.395, 6.615, 21.506], [0.935, 5.032, 20.087], [4.476, 4.987, 21.163], [9.952, 7.234, 17.558], [2.356, 9.643, 19.465], [8.853, 6.098, 18.598], [4.27, 7.736, 13.873], [5.944, 5.304, 16.693], [5.209, 8.744, 18.905], [3.605, 5.008, 13.144], [3.311, 1.924, 9.862], [9.811, 1.56, 19.032], [7.862, 6.959, 15.286], [0.348, 9.55, 14.762], [4.886, 5.564, 18.251], [4.444, 0.218, 14.274]]}, "structure_after_r2SCAN": {"cell_angstrom": [10.5, 10.5, 31.0], "elements": "Si O O Si Si Si Si O O Si Si O Si O O O O O O Si O O Si O O O O Si O Si O Si O O O O O O Si O O O Si O Si O Si Si O Si O Si Si O O Si O O O O O O O Si O Si O O O O O O O O O O Hf O O O O O O Hf Hf O Hf Hf Hf Hf O Hf O O Hf Hf Hf O O O O O O Hf Hf O O O O O O O Hf O O Hf O O O O O Hf O Hf O O O O O O O Hf O Hf O Hf Hf O O O Hf O Hf Hf Ge O O Ge O O Ge O O O Ge O O Ge O O O O Ge O Ge Ge O Ge O O O Ge Ge O O O Ge O O O", "tags": "111001111100101010001101100110101000101010111000011100101001101101110101111211211211111112111211211121221121112122111221211122121221121121112211111111111111111111111111111111111111", "positions_angstrom": [[10.017, 10.637, 13.585], [4.234, 4.3, 10.666], [3.221, 0.425, 12.026], [3.596, 3.694, 6.45], [5.059, 10.08, 8.27], [8.885, 4.443, 11.535], [4.75, 8.139, 12.23], [0.132, 10.368, 12.123], [8.404, 10.427, 13.466], [1.893, 7.255, 11.468], [6.963, 6.134, 8.038], [6.933, 4.547, 8.328], [0.458, 9.8, 10.652], [4.485, 0.013, 5.06], [6.125, 4.462, 12.548], [4.47, 0.942, 7.574], [2.386, 1.965, 14.132], [0.477, 1.61, 7.717], [4.698, 9.013, 7.122], [1.615, 8.083, 6.909], [6.768, 2.646, 14.769], [10.255, 5.847, 9.154], [4.222, 6.594, 6.403], [10.477, 4.348, 11.229], [8.102, 3.463, 10.539], [10.227, 4.294, 7.06], [6.672, 10.283, 8.437], [3.229, 0.471, 10.414], [2.593, 4.518, 17.285], [5.058, 1.201, 6.057], [10.273, 1.692, 13.968], [3.952, 9.093, 5.659], [9.896, 10.289, 9.521], [4.401, 7.62, 5.122], [2.312, 8.982, 5.7], [0.42, 6.954, 6.837], [3.355, 8.004, 11.406], [8.428, 6.353, 7.335], [4.309, 3.181, 9.478], [5.656, 6.439, 7.146], [0.755, 8.215, 10.818], [4.059, 3.789, 7.998], [3.636, 1.331, 13.291], [4.426, 2.593, 12.702], [7.22, 3.233, 9.224], [4.502, 2.638, 5.606], [7.608, 0.792, 7.538], [0.862, 3.185, 7.534], [8.03, 2.126, 8.409], [7.258, 7.091, 10.943], [2.544, 10.531, 16.325], [0.822, 4.941, 9.973], [9.959, 5.845, 7.576], [2.048, 3.235, 6.434], [8.0, 8.448, 11.47], [10.395, 0.1, 7.971], [6.935, 7.061, 9.361], [1.39, 3.783, 8.961], [3.802, 5.15, 5.802], [4.344, 9.998, 9.71], [1.786, 10.45, 10.016], [8.996, 0.065, 7.109], [5.799, 7.01, 11.686], [4.582, 4.125, 12.241], [0.916, 9.347, 7.71], [0.965, 2.566, 14.597], [5.804, 2.576, 9.598], [6.894, 8.279, 14.291], [6.688, 1.162, 6.222], [1.966, 5.919, 10.536], [2.917, 7.122, 7.318], [8.276, 5.915, 11.327], [6.224, 6.313, 22.975], [3.816, 2.414, 21.848], [9.1, 7.906, 22.074], [6.763, 0.551, 25.859], [5.713, 4.304, 19.597], [0.938, 2.345, 16.27], [8.693, 6.327, 24.219], [9.208, 10.662, 20.96], [4.2, 2.93, 19.096], [9.957, 4.287, 23.478], [8.723, 3.999, 13.087], [3.041, 6.385, 17.462], [2.71, 8.594, 20.816], [2.038, 6.5, 19.348], [0.45, 6.024, 14.571], [8.102, 1.878, 20.292], [0.208, 2.656, 22.483], [5.29, 6.127, 24.729], [8.892, 3.459, 16.934], [5.64, 2.498, 22.913], [6.668, 8.258, 21.607], [3.603, 9.718, 24.687], [6.763, 2.061, 16.652], [10.34, 6.215, 22.942], [7.629, 7.905, 23.513], [3.448, 10.262, 21.764], [7.056, 5.378, 15.032], [4.448, 5.784, 15.724], [6.675, 5.128, 25.703], [6.978, 8.795, 18.896], [0.395, 7.828, 23.983], [5.523, 10.17, 24.669], [3.417, 1.211, 20.199], [6.196, 3.934, 17.334], [7.437, 2.994, 23.769], [6.72, 6.128, 20.273], [1.955, 1.7, 18.834], [6.312, 2.725, 20.957], [2.015, 2.79, 23.604], [10.157, 6.11, 20.88], [2.767, 0.862, 23.432], [6.088, 8.198, 24.839], [4.35, 8.504, 17.328], [8.175, 7.583, 20.234], [8.639, 1.076, 16.272], [6.408, 0.583, 23.052], [4.649, 4.414, 23.706], [9.294, 3.026, 21.257], [3.536, 6.859, 25.231], [3.012, 4.348, 22.601], [0.207, 4.32, 18.745], [0.456, 10.666, 19.757], [8.572, 9.584, 24.13], [9.916, 1.119, 23.574], [6.489, 10.321, 16.487], [8.928, 2.714, 25.808], [1.539, 4.093, 21.155], [1.864, 5.953, 23.196], [4.483, 1.605, 24.255], [8.16, 9.967, 17.581], [-0.006, 10.564, 17.481], [8.205, 1.243, 24.69], [1.304, 1.208, 21.355], [10.192, 9.655, 22.85], [8.329, 4.37, 24.904], [4.835, 10.604, 19.236], [7.348, 1.171, 18.504], [7.779, 3.873, 19.332], [2.486, 7.986, 23.987], [1.482, 9.917, 23.735], [4.517, 10.249, 16.072], [2.988, 2.626, 17.474], [7.173, 4.045, 13.877], [9.528, 8.674, 18.91], [9.187, 6.788, 14.169], [7.296, 9.224, 12.878], [0.82, 4.125, 14.328], [1.525, 6.848, 12.992], [1.038, 9.723, 16.321], [8.894, 8.387, 16.366], [5.649, 9.512, 12.261], [4.52, 7.843, 20.002], [3.564, 6.353, 14.286], [0.821, 8.945, 21.235], [4.654, 1.694, 16.664], [9.032, 4.555, 18.329], [2.258, 6.678, 15.428], [1.134, 8.178, 17.182], [10.363, 6.043, 16.513], [3.758, 7.626, 22.399], [9.918, 1.94, 17.171], [6.9, 6.991, 16.753], [5.393, 6.85, 21.426], [0.926, 5.268, 20.009], [4.471, 5.231, 21.087], [9.963, 7.452, 17.511], [2.327, 9.859, 19.379], [8.842, 6.328, 18.522], [4.288, 7.839, 13.783], [5.926, 5.546, 16.649], [5.217, 8.957, 18.825], [3.598, 5.075, 13.117], [3.325, 1.981, 9.882], [9.805, 1.786, 18.948], [7.866, 7.187, 15.244], [0.305, 9.716, 14.708], [4.864, 5.809, 18.189], [4.482, 0.366, 14.242]]}, "run_times": ["melt and quench of 2 cells with the learned potential PET-MAD, 64 runs (180 atoms): 3,212 to 9,440 s each on 4 vCPUs (AMD EPYC, Intel Xeon).", "r²SCAN relaxation, 128 runs (180 atoms): 86 to 940 s each on 16 vCPUs (AMD EPYC, Intel Xeon).", "HSE06 single point, 4 runs (180 atoms): 495 to 1,134 s each on 16 vCPUs (AMD EPYC)."]}